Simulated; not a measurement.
{"formula": "Ni2SiO4", "space_group": "Pnma", "property": "barrier to an ion's migration", "of": {"ion": "Ni", "charge": 2, "mechanism": "vacancy", "path": "the easiest that leads in all three directions"}, "method": {"name": "r²SCAN+U (U = 2.4 eV on Ni) in a supercell, on paths from nudged elastic bands in the learned potential PET-OMat", "program": "The DFT code, with UPET 0.3.1 and ASE 3.30 for the paths", "known_error": ""}, "notes": ["The barrier is the least energy, above the lowest form of one isolated vacancy, at which the hops that were found join into one network in three directions. The energy to make the vacancy, its binding to other defects, and zero-point motion are left out.", "The potential's own figures and the size corrections come from structures that the learned potential PET-OMat relaxed and DFT didn't. The potential was trained on PBE, and has no notion of charge.", "Each energy has its own size correction, for the strain between the defect and its periodic copies, which the potential finds in a cell of 224 atoms. The nearest copies lie hardly farther off in the larger cell, so it shows only part of the strain. By a sum over point charges, the charge's interaction with its copies makes the barrier too high by about 0.4 eV divided by the static permittivity, which wasn't calculated.", "The limiting hop is that of DFT's path, and needn't be the one that sets the potential's own barrier.", "An element's sites are numbered in the order in which the structure lists them.", "The search follows a limited number of forms and hops, and can miss a lower path.", "Fixed settings of the search for hops, unless a run says otherwise: BFGS relaxes the defect's forms to 0.015 eV/Å or for 150 steps, whichever comes first. Each hop is first relaxed halfway along, in up to 5 of the roomiest ways past the atoms in between. Only hops that may bear on a barrier, and a few more, get a band, by one of those ways. Another way gets one only if its middle lies below that band's top, so a lower way can be missed. A band starts with 5 to 9 images between its ends, and has springs of 1 eV/Å² and the improved tangent. FIRE moves it to 0.3 eV/Å or for 25 steps, and then, with its top image climbing and looser limits for the others, to 0.04 eV/Å or for 80 steps. A band that passes a resting place is split there. A top image that hasn't settled is then moved on its own, by BFGS. A hop is given up if its ends relax to other places, if over 0.12 eV/Å is left on its top image, or if an atom jumps over 2.2 Å between images. In a larger cell BFGS relaxes each form and saddle to 0.01 eV/Å or for 110 steps, with a saddle kept from moving along its unstable mode, or along its band if none is found. It counts as lost there if its fastest atom's distance to one of its 4 nearest neighbours changes by over 0.3 Å. Any band still running 120 minutes into the search is stopped, and so is any relaxation at 180 minutes.", "Fixed settings of the denser bands in PET-OMat: up to 12 hops that still have no saddle, and may decide the easiest path or the barrier that was asked for, get such bands from two starts, and keep the lower. Those have 7 to 35 images between their ends, whatever number the run has set, and springs of 5 eV/Å². FIRE moves them whole for up to 250 steps, and only then do their top images climb, by BFGS. They are given up 220 minutes into the search, and in this potential the search's other two limits on time are 180 minutes longer than usual.", "Fixed settings of DFT's correction of a hop: it takes up to 10 quasi-Newton steps, which start from the potential's force constants and move no atom over 0.2 Å. They end once the next is predicted to change the energy by under 0.02 eV, or 0.06 after the last that is allowed, and that change is added. A saddle whose first forces reach 0.15 eV/Å (rms) is also tested by a step off it, if any step is left.", "The remaining notes are on the crystal's structure and ground state.", "In our tests on oxides of divalent Mn or Ni, the gap in r²SCAN with a U was mostly too narrow, by up to 1.8 eV.", "r²SCAN+U can choose the wrong magnetic order, or give one to a crystal that really has none."], "caution": "Some of these results are doubtful; see the notes after them.", "structure": {"cell": {"a": 10.14, "b": 5.92, "c": 4.735}, "sites": [["Ni", "4a", 0, 0, 0], ["Ni", "4c", 0.2268, 0.25, 0.4928], ["Si", "4c", 0.4058, 0.25, 0.9267], ["O", "4c", 0.055, 0.25, 0.7171], ["O", "4c", 0.4065, 0.25, 0.2682], ["O", "8d", 0.163, 0.5301, 0.2744]], "relaxed_in": "r²SCAN+U (U = 2.4 eV on Ni)", "starting_structure": "a measured one from the Crystallography Open Database"}, "values": {"barrier_in_all_three_directions_eV": 1.84, "hops_calculated_in_DFT": [{"between": "Ni1 and Ni2", "length_Å": 3.64, "saddle_above_the_lowest_form_eV": 1.8}, {"between": "Ni1 and Ni2", "length_Å": 3.14, "direction": "along ⟨110⟩", "saddle_above_the_lowest_form_eV": 1.84}], "neighbours_of_the_moving_ion": {"at_the_limiting_saddle": "3 O at 1.86 to 1.91 Å, 1 more O at 2.54 Å and 3 Si at 2.78 to 2.98 Å", "nearest_other_atom_there": "O at 2.89 Å", "nearest_O_there_had_they_not_moved": "1.61 to 1.75 Å", "nearest_O_when_it_is_on_its_lattice_site": "6 at 2.04 to 2.17 Å"}, "size_correction_in_the_barrier_eV": -0.06, "by_the_learned_potential_alone": {"barrier_in_all_three_directions_eV": 1.84, "energies_along_the_limiting_hop_without_size_correction_eV": [0.01, 0.38, 1.37, 1.88, 1.66, 1.51, 1.69, 1.39, 0.94, 0.84], "limiting_hop_bows_by_Å": 0.8}}, "ground_state": {"method": "r²SCAN+U", "program": "dft", "energy_above_hull_meV_per_atom": 0, "magnetic_order": "antiferromagnetic"}, "notes_on_the_results": {"notes": ["The supercell has 112 atoms and repeats every 11.2 Å, with the crystal's lattice held. The vacancy is made by removing Ni²⁺, against a uniform background charge, so no polaron goes with it.", "As the potential relaxes it, without DFT, the vacancy is lowest at Ni1. It is 0.86 eV higher at Ni2.", "For the vacancy, DFT's energy is that of a structure which the potential relaxed and DFT didn't, since DFT's forces on it were already small.", "In the potential, and before any correction for the cell's size, the limiting hop has a resting place on the way, 0.37 eV below the saddle.", "The supercell's net moment is 2.0 μB with the vacancy at rest, and 2.0 at the saddle, where the moving Ni has 1.6. Each was started from one pattern of spins, and other states of the spins or orbitals, which weren't searched, could shift the barrier. Hops that differ only in the spins of their two sites count as one, so another of them may be lower.", "On the potential's vacancy and saddle, r²SCAN+U found forces of 0.09 eV/Å (rms). Relaxing the saddle in r²SCAN+U moved atoms by up to 0.08 Å. That took 2 steps for the saddle.", "Of 7 candidate hops, the potential has a finished band for 4. With no correction for the cell's size, it has the limiting hop's top at 1.88 eV. The lowest hops that this calculation left to the potential are one from Ni1 to Ni1, of 2.96 Å along b, with its top at 1.02 eV; one from Ni1 to Ni2, of 3.59 Å along ⟨112⟩, at 2.03 eV. Those with no finished band include one from Ni2 to Ni2, of 3.82 Å, whose roughly relaxed middle lies at 2.94 eV.", "The easiest path, which crosses the crystal along b, takes 1.02 eV, by a calculation that rests partly on structures which only the potential relaxed.", "For such a defect a potential can be much farther from DFT than for a simple ion in a salt. To the potential this lattice is squeezed, with a mean pressure of 4.1 GPa, which can shift its own values. PET-OMat learned the oxides and fluorides of Ni with a Hubbard U. PET-OMat takes no spins as input, and learned mostly from parallel ones.", "In the supercell the potential has 1.02 eV for the saddle that limits its own easiest path, and on the same structures, with no atom moved, a second potential, MACE-MPA-0, has 1.09 eV."]}, "run_times": {"this_property": ["The learned potential PET-OMat, relaxations and nudged elastic bands for a vacancy's hops, then single points of the smaller cell in MACE-MPA-0 (111 atoms, at least 4 paths, minima and saddles relaxed again with 223 atoms): 14 min on 16 vCPUs (AMD EPYC).", "The learned potential PET-OMat, finite-difference Hessian to precondition DFT's steps, 3 runs (111 atoms): 89 s to 2.3 min each on 4 vCPUs (AMD EPYC), summing to 6.1 min.", "r²SCAN+U single point, 6 runs (111 atoms, 1 k-point, spin-polarised, charged cell): 23 to 57 s each on 16 vCPUs (AMD EPYC), summing to 3.6 min.", "Together these used 5.2 vCPU-hours."]}}